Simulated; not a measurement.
{"formula": "Zn2GeSiN4", "space_group": "I-4", "property": "piezoelectric response", "method": {"name": "r²SCAN, from the Berry phases and stresses of strained cells, the Born charges and the vibrations at Γ, at 0 K", "program": "dft", "known_error": "In our tests of r²SCAN on three crystals like wurtzite, d₃₃ was 2 to 20% from the measured one, and a soft crystal's coefficients, or those whose electrons' and atoms' parts largely cancel, can be much further off."}, "notes": ["The coefficients are the independent ones of one domain, in Voigt's notation, with x along a and y in the plane of a and b. e is for a held strain, and d for a free crystal.", "The remaining notes are on the crystal's structure and ground state.", "The gap in r²SCAN is typically 20 to 30% too narrow, by our tests."], "structure": {"cell": {"a": 4.496, "c": 8.515}, "sites": [["Zn", "2a", 0, 0, 0], ["Zn", "2c", 0, 0.5, 0.25], ["Ge", "2b", 0, 0, 0.5], ["Si", "2d", 0, 0.5, 0.75], ["N", "8g", 0.2059, 0.2607, 0.6299]], "relaxed_in": "r²SCAN", "starting_structure": "a calculated one from the Open Quantum Materials Database"}, "values": {"largest_longitudinal_e_C_per_m2": 0.47, "largest_longitudinal_d_pC_per_N": 1.5, "largest_shear_d_pC_per_N": 2.7, "size_of_hydrostatic_d_pC_per_N": 0.0, "largest_longitudinal_g_mV_m_per_N": 17.0, "largest_thickness_coupling_k2_percent": 0.6, "largest_shear_thickness_coupling_k2_percent": 1.4, "largest_clamped_film_e31f_C_per_m2": 0.44, "largest_harvesting_figure_GPa": 2.3, "e_C_per_m2": {"e14": 0.44, "e15": -0.01, "e31": -0.03, "e36": 0.33}, "d_pC_per_N": {"d14": 2.7, "d15": -0.1, "d31": -0.2, "d36": 2.2}, "elastic_constants_GPa": {"C11": 300, "C12": 144, "C13": 162, "C33": 288, "C44": 165, "C66": 151, "C16": 1.4}}, "ground_state": {"method": "r²SCAN", "program": "dft", "energy_above_hull_meV_per_atom": 9, "magnetic_order": "none"}, "notes_on_the_results": {"notes": ["The longitudinal e is largest in size along (x, y, z) = (0.58, 0.58, 0.58), at +0.47 C/m². Of that, −0.98 comes from the electrons with the atoms held, and +1.45 from the atoms' shifts.", "A plate's most nearly longitudinal thickness vibration has a coupling k² of up to 0.6%, with the plate's normal along (x, y, z) = (0.57, 0.60, 0.56). Along it, the static permittivity with the cell held is 9.6, and the stiffness against stretching is 415 GPa. A shear thickness vibration's k² is up to 1.4%, with the normal along (x, y, z) = (0.71, 0.71, 0.00).", "In a film that its substrate holds in the plane, the transverse coefficient e₃₁,f, which is the charge on its faces for a stretch in the plane, is up to 0.44 C/m² in size, with the film's normal along a. The harvesting figure e₃₁,f²/ε is up to 2.3 GPa, with the normal along (x, y, z) = (1.00, 0.00, 0.03), where the film's relative permittivity is 9.5.", "In size, the largest longitudinal d is 1.5 pC/N, along (x, y, z) = (0.55, 0.60, 0.58). The largest voltage coefficient g of a plate with electrodes on its faces, which is d over the free crystal's permittivity, both along its normal, is 17.0 mV m/N, along (x, y, z) = (0.56, 0.60, 0.58). The largest shear coefficient of any cut is 2.7 pC/N in size, with the field along a, and the shear in the plane normal to the field. The crystal isn't polar, so an equal pressure on all sides gives no polarisation."]}, "run_times": {"this_property": ["r²SCAN DFPT Γ-point phonons, permittivity and Born charges with their ground state (8 atoms, 5×5×5 k-mesh, 6×6×6 k-mesh for the field's response in a reduced basis): 2.2 min on 16 vCPUs (AMD EPYC).", "r²SCAN single point with Berry-phase polarisation, 5 runs (8 atoms, 6×6×6 k-mesh): 8 to 24 s each on 4 vCPUs (AMD EPYC), summing to 88 s.", "Together these used 41 vCPU-minutes."]}}